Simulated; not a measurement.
{"formula": "NdZnSbO", "space_group": "P4/nmm", "property": "Bader charges", "method": {"name": "r²SCAN, with Bader's analysis of the density", "program": "our DFT code", "known_error": "In our tests on ten compounds of lanthanides with 4f in the core, our DFT code's charge on the lanthanide was 0.03 to 0.08 e higher than VASP's, and no other element's differed by more."}, "notes": ["A Bader charge is not an oxidation state: in a salt it's usually smaller, and in an alloy it also counts how the atoms share the space.", "Our own script averages the atoms' charges, and gives any maximum of the density on a bond between two like atoms of a non-metal or metalloid to those atoms.", "The values leave out spin–orbit coupling.", "The remaining notes are on the crystal's structure and ground state.", "Nd is calculated as trivalent, with its 4f electrons held in the core, so their moment and levels are left out. Its PAW file is pslibrary's, regenerated with an added f projector that was set by agreement with VASP.", "The ground state's band edges weren't searched for again with spin–orbit coupling, so its gap with that may be too wide. The ground state's two gaps alone don't show whether spin–orbit coupling has inverted the bands.", "With spin–orbit coupling a gap in r²SCAN is usually too narrow, unless the bands are inverted, so it needn't be nearer the real one than the gap without.", "The ground state's values with spin–orbit coupling are our DFT code's without it, plus the changes that VASP finds in r²SCAN, since our DFT code can't add it with our PAW files that hold 4f electrons in the core."], "caution": "The crystal's structure or ground state is in some doubt; see the notes after the results.", "values": {"mean_charges_e": {"Nd": 2.06, "Zn": 0.36, "Sb": -1.02, "O": -1.4}, "mean_basin_volumes_Å3": {"Nd": 18.7, "Zn": 15.7, "Sb": 35.1, "O": 13.8}}, "structure": {"origin_choice": 2, "cell": {"a": 4.171, "c": 9.57}, "sites": [["Nd", "2c", 0.25, 0.25, 0.3829], ["Zn", "2a", 0.75, 0.25, 0], ["Sb", "2c", 0.25, 0.25, 0.8191], ["O", "2b", 0.75, 0.25, 0.5]], "relaxed_in": "r²SCAN", "starting_structure": "a calculated one from the Materials Project"}, "ground_state": {"method": "r²SCAN", "program": "our DFT code", "energy_above_hull_meV_per_atom": 0, "magnetic_order_without_4f_moments": "none"}, "notes_on_the_results": {"notes": ["The remaining notes are on the crystal's structure and ground state.", "Without spin–orbit coupling, a narrow gap in r²SCAN of a compound of Sb, Te, Hg or Tl can be too wide as well as too narrow."]}, "run_times": {"this_property": ["Our DFT code, r²SCAN single point with Bader charges (8 atoms, 256 k-points): 14 s on 4 vCPUs (AMD EPYC)."]}}